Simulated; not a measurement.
{"formula": "RbTl2TcBr8", "space_group": "P2/m", "property": "magnetic ground state among collinear orders", "method": {"name": "r²SCAN+rVV10", "program": "dft", "known_error": "On insulators without a U in our tests, it told rightly whether a magnet has a net moment or is an antiferromagnet in 124 of 135, missed measured ordered moments by 0.4 μB on average, and gave an order to 9 of 22 that really have none. Its competing phases and elements may have used any of our builds. Put on one zero, their energies agreed within 0.13 meV per atom in nine of ten, but about one magnetic run in fifty ended in another state."}, "notes": ["The moments are spins alone, and a site's is that within a sphere whose radius is about 0.4 of its atom's shortest bond. That holds only a third to three quarters of a 4d or 5d ion's spin.", "A label such as Br1 counts that element's sites, in the structure's order.", "The values with spin–orbit coupling rest on a further run, with no atom moved and the spins started along c. All the others leave it out.", "Without a U, the gap in r²SCAN+rVV10 of a compound with moments on an open d shell can be several times too narrow."], "caution": "Some of these results are doubtful; see the notes after them.", "structure": {"cell": {"a": 6.219, "b": 9.536, "c": 7.29, "beta": 113.97}, "sites": [["Rb", "1a", 0, 0, 0], ["Tl", "2k", 0, 0.2434, 0.5], ["Tc", "1b", 0, 0.5, 0], ["Br", "2m", 0.3155, 0, 0.6957], ["Br", "2n", 0.2312, 0.5, 0.7901], ["Br", "4o", 0.2653, 0.3129, 0.2226]], "relaxed_in": "r²SCAN+rVV10", "starting_structure": "a calculated one from the Alexandria database"}, "values": {"magnetic_order": "antiferromagnetic", "kind_of_order_is_decided_in_this_method": false, "net_moment_μB_per_formula_unit": 0.0, "site_moments_μB": {"Tl": [0.07, -0.07], "Tc": [1.95, -1.95], "Br1": [0.13, -0.13]}, "with_spin_orbit": {"sizes_of_spin_moments_μB": {"Tc": 1.94}}, "without_it_on_the_same_k_points": {"sizes_of_spin_moments_μB": {"Tc": 1.95}}, "list_of_orders": [{"order": "parallel spins", "energy_meV_per_magnetic_atom": 0}, {"order": "the ground state's order (spins opposed in all of the Tc–Tc pairs at 6.20 Å, none at 7.30 Å and none at 9.51 Å)", "energy_meV_per_magnetic_atom": 4.0}, {"order": "spins opposed in half of the Tc–Tc pairs at 6.20 Å, none at 7.30 Å and none at 9.51 Å", "energy_meV_per_magnetic_atom": 6.8}, {"order": "spins opposed in none of the Tc–Tc pairs at 6.20 Å, none at 7.30 Å and all at 9.51 Å", "energy_meV_per_magnetic_atom": 36}]}, "ground_state": {"method": "r²SCAN+rVV10", "program": "dft", "energy_above_hull_meV_per_atom": 103}, "notes_on_the_results": {"notes": ["By their coarse meshes of k-points, the list's energies can be several meV off.", "The crystal's strongest bonds, judged by their lengths, formed layers before its relaxation, and now form a three-dimensional network.", "The magnetic order is undecided, since the lowest states are too close to rank with confidence. One of them has a net moment of 2.0 μB per formula unit, and the values are for another. Spins are opposed in all of the Tc–Tc pairs at 6.22 Å and in none at 7.29 Å. The spins form alternating (100) layers, 5.7 Å apart. With its spins parallel, the net moment is 2.03 μB per formula unit, which counts the spin outside the spheres too.", "This is the lowest state found from 14 collinear starts. The list's distances and energies, per Tc, are from rougher runs with fewer k-points, on the structure relaxed from parallel spins. With the two compared states relaxed and with the full k-points, this state lies 0.8 meV per Tc below parallel spins. The list leaves out further states, from +43 up."]}}